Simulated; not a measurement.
{"formula": "YRh2B2C", "space_group": "I4/mmm", "property": "Bader charges", "method": {"name": "r²SCAN, with Bader's analysis of the density", "program": "our DFT code", "known_error": "In our tests on over 100 crystals, our DFT code's and VASP's mean charges of an element differed by 0.01 e in the median, and by about 0.3 e at most, in perchlorates, where our DFT code's match a calculation with all the electrons."}, "notes": ["A Bader charge is not an oxidation state: in a salt it's usually smaller, and in an alloy it also counts how the atoms share the space.", "Our own script averages the atoms' charges, and gives any maximum of the density on a bond between two like atoms of a non-metal or metalloid to those atoms.", "Electrons between the atoms, as in an electride, count as an atom's unless the density has a maximum there."], "values": {"mean_charges_e": {"Y": 1.92, "Rh": -0.51, "B": 0.77, "C": -2.44}, "mean_basin_volumes_Å3": {"Y": 14.0, "Rh": 16.5, "B": 5.5, "C": 15.5}}, "structure": {"cell": {"a": 3.769, "c": 10.343}, "sites": [["Y", "2a", 0, 0, 0], ["Rh", "4d", 0, 0.5, 0.25], ["B", "4e", 0, 0, 0.3555], ["C", "2b", 0, 0, 0.5]], "relaxed_in": "r²SCAN", "starting_structure": "a calculated one from the Materials Project"}, "ground_state": {"method": "r²SCAN", "program": "our DFT code", "energy_above_hull_meV_per_atom": 0, "magnetic_order": "none"}, "run_times": {"this_property": ["Our DFT code, r²SCAN single point with Bader charges (6 atoms, 1,200 k-points): 11 s on 4 vCPUs (AMD EPYC)."]}}